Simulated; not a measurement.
{"material": "amorphous SiO₂/largely crystalline HfO₂ with an oxide layer of 50% B and 50% Sc", "family": "dipole layers between amorphous silica and largely crystalline hafnia", "design": {"dopant": "B", "codopant": "Sc", "share": 50}, "added_cations_1e14_per_cm2": {"B": 3.63, "Sc": 3.63}, "method": "Learned potentials made this structure. NEP89 quenched the two films, and PET-MAD relaxed them, and then, with every mass set to 25 u, melted the middle of the stack at 5000 K, held it at 3200 K for 4.5 ps, cooled it to 1400 K in 9 ps and then to 100 K, and relaxed it. r²SCAN at 500 eV (PAW, Γ point, dipole correction) then relaxed it for up to 12 steps, towards 0.12 eV/Å. Atoms tagged 0 stayed where the potentials put them, and those tagged 2 moved as one body. The undoped stacks' and crystalline oxides' values were calculated beforehand in the DFT code, with the same PAW files. A threshold shift is the vacuum step of a blank, which is the same stack with a layer of HfO₂, less this stack's.", "check_against_measurements": "This method missed its check: for six elements, differences between mean shifts were 0.32 V off, where 0.25 was allowed and predicting no change gives 0.44. That supports a large change's direction, and not its size. The other quantities are unchecked. No measured shift was compared for B. Measured with Sc alone, in other stacks: −0.05 V for a whole film of its oxide, with fixed charge taken out (Adachi et al., ECS Transactions 11(4), 157, 2007).", "limits": "There is no silicon channel, gate metal or fixed charge, and the layer was put at the interface by hand. The potentials have no explicit long-range electrostatics. PET-MAD's energies favour large dipoles more than r²SCAN's do, so it probably exaggerates differences between layers. The slab's free faces can set its gap. The melt's height is fixed by an assumed volume for each oxide, which the added thickness mostly repeats.", "note": "This is one small glass. Its step scatters from glass to glass by 0.6 to 1.2 V, depending on the layer, so only the mean of many is a prediction. A state's shares are as the DFT code divides it among the atoms, and another division would give other shares.", "zero_of_the_shifts": "The blank only adds HfO₂ to HfO₂, which should shift nothing, yet its vacuum step lies 0.26 ± 0.05 V from that of the stack with no layer, for an unknown cause. So the zero of these shifts is unsure by about that much, and those from the blank were mostly more negative than the measured ones. This layer's mean shift is negative from the blank and positive from the stack with no layer, so the calculation doesn't show which way it moves a threshold.", "threshold_shift_of_all_cells_V": {"mean": -0.208, "standard_error": 0.075, "cells": 126, "mean_from_the_stack_with_no_layer": 0.061}, "r2SCAN": {"vacuum_step_hafnia_less_silica_eV": -0.879, "slab_gap_eV": 4.3, "highest_filled_state_shares": {"O": 0.95, "Si": 0.0, "Hf": 0.05, "Sc": 0.0, "B": 0.0}, "lowest_empty_state_shares": {"O": 0.37, "Si": 0.0, "Hf": 0.62, "Sc": 0.01, "B": 0.0}, "threshold_shift_V": 0.106, "largest_force_left_eV_per_angstrom": 0.059, "dopants": {"B": {"effective_coordination_number": 3.21, "oxygen_bond_angstrom": 1.394, "share_of_its_oxygens_on_Si": 0.33, "share_of_its_oxygens_on_Hf": 0.5}, "Sc": {"effective_coordination_number": 4.83, "oxygen_bond_angstrom": 2.055, "share_of_its_oxygens_on_Si": 0.53, "share_of_its_oxygens_on_Hf": 0.47}}, "Si_O_Si_bridges": 40, "oxygens_on_one_Si": 16, "O_O_bonds": 0}, "structure_from_the_learned_potentials": {"cell_angstrom": [10.5, 10.5, 29.0], "elements": "O O O O O O Si O O O O Si O Si O O O O O O Si Si O O O Si O O Si Si O O Si O O O Si Si O O O Si O Si O Si O O O O O Si Si Si O O Si Si O Si O Si O Si O O O Si O O O Si O O O Hf O O O Hf Hf Hf O O O Hf Hf O O O O O O O O O O O Hf O O Hf O Hf O Hf O O Hf Hf O O Hf O O Hf Hf Hf O O O O O Hf Hf Hf O O O O O O Hf O O O Hf Hf O O Hf Hf O O Sc B O O O O O O B B O O Sc B Sc O O O O Sc", "tags": "10001101011011010100010001101011110100110100101110011000110110110010001012112222121121221212222111111221211221212112211222212111121221121112221211111111111111111111", "positions_angstrom": [[0.455, 0.408, 16.298], [0.661, 9.747, 8.332], [6.392, 0.08, 6.068], [7.056, 6.276, 7.957], [0.883, 0.938, 13.255], [6.789, 4.009, 9.762], [3.548, 4.322, 8.579], [1.189, 8.808, 13.246], [1.014, 5.761, 5.71], [2.632, 8.459, 10.197], [3.77, 2.631, 13.076], [2.032, 4.522, 6.008], [4.692, 7.049, 11.3], [6.398, 10.102, 9.937], [0.21, 8.219, 6.214], [8.674, 2.143, 9.637], [8.786, 9.761, 7.057], [3.662, 5.276, 9.845], [6.623, 9.384, 8.482], [3.448, 2.837, 9.227], [7.683, 5.137, 8.888], [3.988, 8.506, 11.154], [4.848, 4.446, 7.61], [6.923, 8.059, 6.132], [3.56, 4.6, 5.357], [10.087, 6.61, 9.672], [4.698, 8.265, 15.202], [0.083, 6.417, 8.121], [1.797, 9.768, 9.574], [8.781, 2.547, 8.082], [7.607, 9.549, 10.797], [0.42, 6.539, 13.255], [4.31, 9.45, 14.114], [3.716, 8.964, 12.699], [0.452, 0.403, 5.954], [0.663, 4.045, 12.506], [10.4, 6.648, 6.511], [6.131, 1.59, 6.635], [2.233, 6.437, 17.654], [0.599, 7.728, 15.28], [1.228, 3.154, 5.56], [7.519, 2.838, 13.567], [7.602, 1.926, 7.194], [0.953, 1.858, 6.521], [0.698, 5.942, 10.629], [5.069, 4.354, 6.003], [8.685, 5.832, 9.93], [5.021, 9.543, 10.527], [5.011, 4.478, 12.106], [2.431, 1.623, 7.13], [10.278, 2.245, 7.575], [0.595, 10.113, 12.432], [7.284, 2.547, 10.396], [3.51, 1.493, 8.322], [5.62, 2.829, 5.683], [5.017, 1.381, 7.788], [8.793, 8.667, 11.386], [1.051, 1.932, 16.163], [8.871, 6.285, 6.024], [4.038, 5.581, 11.382], [1.148, 10.379, 10.92], [7.275, 6.494, 6.366], [8.305, 4.142, 14.113], [1.09, 5.533, 12.137], [2.263, 4.556, 7.62], [8.531, 4.134, 7.95], [6.333, 1.245, 10.114], [10.399, 9.663, 6.887], [6.222, 5.468, 5.611], [3.064, 0.186, 9.132], [7.49, 2.938, 16.523], [7.186, 9.444, 6.947], [7.881, 8.781, 19.302], [4.023, 10.291, 23.631], [10.468, 9.231, 18.856], [9.591, 3.353, 19.585], [9.26, 2.644, 21.63], [7.519, 7.851, 23.586], [7.525, 10.293, 23.634], [5.77, 3.892, 23.214], [5.621, 1.311, 18.965], [7.522, 1.233, 22.108], [1.611, 2.568, 17.541], [8.297, 10.281, 17.182], [4.021, 2.598, 23.581], [9.25, 7.17, 19.211], [4.026, 6.478, 22.108], [9.272, 0.114, 21.82], [6.299, 6.284, 14.226], [4.02, 5.041, 23.639], [0.879, 4.129, 19.802], [2.266, 2.638, 21.628], [0.526, 5.038, 23.643], [9.267, 7.892, 21.628], [5.774, 0.115, 21.816], [9.11, 4.906, 18.41], [8.998, 6.4, 15.448], [7.986, 1.49, 14.303], [2.157, 2.544, 19.527], [7.452, 6.472, 19.959], [0.462, 5.326, 16.102], [5.775, 9.143, 23.206], [5.768, 2.641, 21.625], [0.829, 9.019, 17.099], [7.52, 5.042, 23.643], [8.938, 0.034, 19.044], [3.11, 4.23, 18.674], [0.516, 2.596, 23.584], [9.269, 3.892, 23.218], [5.967, 7.837, 19.488], [5.774, 5.362, 21.824], [0.508, 6.672, 20.018], [7.522, 6.481, 22.113], [7.418, 1.116, 19.944], [5.435, 0.1, 13.951], [2.276, 9.14, 23.206], [0.526, 6.475, 22.111], [4.454, 9.418, 17.02], [3.887, 1.512, 19.89], [2.282, 7.887, 21.621], [7.515, 2.599, 23.586], [4.029, 7.848, 23.579], [9.274, 5.366, 21.831], [2.354, 5.942, 19.521], [4.022, 1.229, 22.106], [2.292, 4.661, 16.791], [4.148, 6.704, 19.978], [2.651, 9.216, 17.664], [0.448, 1.5, 19.986], [0.531, 7.846, 23.578], [5.308, 9.729, 18.917], [2.274, 5.36, 21.821], [9.273, 9.144, 23.211], [9.254, 1.978, 18.179], [5.972, 3.182, 18.324], [0.524, 10.287, 23.637], [8.703, 1.378, 16.147], [5.364, 6.294, 15.87], [3.827, 5.065, 15.681], [2.27, 0.112, 21.817], [0.521, 1.228, 22.111], [2.272, 3.891, 23.214], [2.268, 2.474, 15.216], [5.775, 7.89, 21.621], [4.503, 1.497, 14.947], [10.29, 6.638, 16.024], [7.577, 2.745, 11.956], [6.638, 5.035, 16.872], [5.867, 3.037, 13.875], [8.316, 7.435, 12.257], [9.802, 8.134, 10.173], [9.542, 9.765, 12.312], [6.631, 3.73, 17.297], [0.75, 7.711, 13.887], [10.101, 7.318, 17.31], [5.437, 7.587, 17.522], [8.962, 4.518, 16.264], [4.861, 3.427, 12.965], [1.757, 2.625, 13.218], [2.703, 5.652, 12.292], [10.198, 2.749, 15.741], [5.061, 0.913, 16.95], [3.337, 10.295, 15.168], [8.109, 6.144, 13.661]]}, "structure_after_r2SCAN": {"cell_angstrom": [10.5, 10.5, 29.0], "elements": "O O O O O O Si O O O O Si O Si O O O O O O Si Si O O O Si O O Si Si O O Si O O O Si Si O O O Si O Si O Si O O O O O Si Si Si O O Si Si O Si O Si O Si O O O Si O O O Si O O O Hf O O O Hf Hf Hf O O O Hf Hf O O O O O O O O O O O Hf O O Hf O Hf O Hf O O Hf Hf O O Hf O O Hf Hf Hf O O O O O Hf Hf Hf O O O O O O Hf O O O Hf Hf O O Hf Hf O O Sc B O O O O O O B B O O Sc B Sc O O O O Sc", "tags": "10001101011011010100010001101011110100110100101110011000110110110010001012112222121121221212222111111221211221212112211222212111121221121112221211111111111111111111", "positions_angstrom": [[0.217, 0.686, 16.28], [0.661, 9.747, 8.332], [6.392, 0.08, 6.068], [7.056, 6.276, 7.957], [0.569, 1.167, 13.058], [6.738, 4.048, 9.717], [3.548, 4.322, 8.579], [1.205, 9.122, 13.382], [1.014, 5.761, 5.71], [2.612, 8.483, 10.159], [3.552, 2.801, 12.961], [2.032, 4.522, 6.008], [4.679, 7.118, 11.221], [6.377, 10.18, 9.897], [0.21, 8.219, 6.214], [8.634, 2.175, 9.644], [8.786, 9.761, 7.057], [3.571, 5.325, 9.811], [6.623, 9.384, 8.482], [3.448, 2.837, 9.227], [7.683, 5.137, 8.888], [3.969, 8.569, 11.102], [4.848, 4.446, 7.61], [6.923, 8.059, 6.132], [3.56, 4.6, 5.357], [10.043, 6.652, 9.647], [4.444, 8.499, 15.16], [0.083, 6.417, 8.121], [1.779, 9.787, 9.563], [8.781, 2.547, 8.082], [7.637, 9.781, 10.767], [0.426, 6.863, 13.235], [4.114, 9.65, 14.03], [3.64, 9.054, 12.616], [0.452, 0.403, 5.954], [0.527, 4.339, 12.575], [10.4, 6.648, 6.511], [6.131, 1.59, 6.635], [1.857, 6.841, 17.595], [0.286, 8.042, 15.271], [1.228, 3.154, 5.56], [7.312, 2.984, 13.514], [7.602, 1.926, 7.194], [0.953, 1.858, 6.521], [0.689, 6.153, 10.649], [5.069, 4.354, 6.003], [8.712, 5.776, 9.933], [5.023, 9.594, 10.497], [4.925, 4.556, 12.009], [2.431, 1.623, 7.13], [10.278, 2.245, 7.575], [0.49, 10.227, 12.395], [7.218, 2.592, 10.356], [3.51, 1.493, 8.322], [5.62, 2.829, 5.683], [5.017, 1.381, 7.788], [8.683, 8.697, 11.288], [0.826, 2.202, 16.089], [8.871, 6.285, 6.024], [3.966, 5.684, 11.331], [1.083, 10.394, 10.885], [7.275, 6.494, 6.366], [8.013, 4.351, 14.021], [1.045, 5.788, 12.174], [2.263, 4.556, 7.62], [8.531, 4.134, 7.95], [6.254, 1.317, 10.037], [10.399, 9.663, 6.887], [6.222, 5.468, 5.611], [3.064, 0.186, 9.132], [7.227, 3.162, 16.43], [7.186, 9.444, 6.947], [7.55, 9.224, 19.326], [3.698, 10.69, 23.553], [10.161, 9.525, 18.855], [9.228, 3.702, 19.484], [8.934, 3.043, 21.552], [7.194, 8.25, 23.508], [7.2, 10.693, 23.556], [5.445, 4.291, 23.136], [5.292, 1.625, 18.875], [7.196, 1.632, 22.031], [1.395, 2.9, 17.439], [8.112, 10.555, 17.177], [3.695, 2.997, 23.503], [8.93, 7.656, 19.183], [3.7, 6.877, 22.03], [8.947, 0.513, 21.742], [5.926, 6.503, 14.118], [3.694, 5.44, 23.561], [0.512, 4.468, 19.696], [1.94, 3.037, 21.55], [0.2, 5.437, 23.566], [8.942, 8.291, 21.55], [5.449, 0.514, 21.738], [8.722, 5.123, 18.248], [8.681, 6.683, 15.313], [7.816, 1.666, 14.266], [1.829, 2.911, 19.452], [7.157, 6.863, 19.872], [0.119, 5.663, 16.072], [5.449, 9.542, 23.128], [5.443, 3.04, 21.548], [0.52, 9.289, 17.08], [7.195, 5.442, 23.565], [8.692, 0.422, 19.052], [2.754, 4.636, 18.648], [0.19, 2.995, 23.506], [8.944, 4.292, 23.14], [5.643, 8.202, 19.422], [5.448, 5.761, 21.746], [0.16, 7.019, 19.95], [7.197, 6.88, 22.036], [7.115, 1.535, 19.848], [5.218, 0.312, 13.893], [1.95, 9.539, 23.128], [0.201, 6.874, 22.033], [4.152, 9.695, 16.936], [3.571, 1.89, 19.808], [1.956, 8.286, 21.544], [7.189, 2.999, 23.508], [3.704, 8.248, 23.501], [8.948, 5.765, 21.753], [2.023, 6.348, 19.464], [3.696, 1.628, 22.028], [1.939, 5.038, 16.766], [3.821, 7.102, 19.904], [2.35, 9.544, 17.591], [0.133, 1.823, 19.909], [0.205, 8.245, 23.5], [4.98, 10.059, 18.837], [1.948, 5.759, 21.743], [8.948, 9.544, 23.133], [9.004, 2.295, 18.096], [5.601, 3.459, 18.131], [0.198, 10.686, 23.559], [8.505, 1.626, 16.115], [5.064, 6.561, 15.808], [3.472, 5.4, 15.657], [1.945, 0.511, 21.74], [0.196, 1.627, 22.033], [1.946, 4.291, 23.136], [2.053, 2.592, 15.1], [5.449, 8.29, 21.544], [4.227, 1.712, 14.872], [9.924, 6.963, 15.963], [7.432, 2.817, 11.918], [6.363, 5.268, 16.692], [5.656, 3.137, 13.802], [8.048, 7.46, 12.04], [9.638, 8.178, 10.037], [9.522, 9.6, 12.328], [6.336, 3.968, 17.137], [0.649, 8.016, 13.92], [9.686, 7.647, 17.248], [5.157, 7.873, 17.466], [8.666, 4.795, 16.169], [4.685, 3.53, 12.87], [1.54, 2.802, 13.126], [2.667, 5.819, 12.285], [9.988, 3.025, 15.657], [4.739, 1.181, 16.858], [3.096, 10.501, 15.037], [7.732, 6.329, 13.566]]}, "run_times": ["melt and quench of 2 cells with the learned potential PET-MAD, 64 runs (164 atoms): 2,344 to 6,112 s each on 4 vCPUs (AMD EPYC, Intel Xeon).", "r²SCAN relaxation, 128 runs (164 atoms): 100 to 1,274 s each on 16 vCPUs (AMD EPYC, Intel Xeon).", "HSE06 single point, 4 runs (164 atoms): 484 to 896 s each on 16 vCPUs (AMD EPYC, Intel Xeon)."]}